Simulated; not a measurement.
{"formula": "YPd3", "space_group": "Pm-3m", "property": "relaxed structure and ground state", "method": {"name": "r²SCAN+rVV10", "program": "dft", "in_general": "The crystal is relaxed with density functional theory in a plane-wave PAW code, using r²SCAN+rVV10, with spin. That is r²SCAN, a meta-GGA functional, with the nonlocal rVV10 term for dispersion forces. DFT starts from a learned potential's guess (PET-MAD or PET-OMat) where that lies near the starting structure, and from the starting structure too where the guess goes far. A few collinear magnetic orders are tried wherever a moment survives, and the relaxation keeps the starting symmetry unless such an order lowers it. All this is at 0 K, for perfectly ordered crystals, without zero-point energy, spin–orbit coupling or a Hubbard U."}, "structure": {"cell": {"a": 4.076}, "sites": [["Y", "1a", 0, 0, 0], ["Pd", "3c", 0, 0.5, 0.5]], "relaxed_in": "r²SCAN+rVV10", "starting_structure": "a measured one from the Crystallography Open Database", "before_relaxation": {"space_group": "Pm-3m", "cell": {"a": 4.068}, "sites": [["Y", "1a", 0, 0, 0], ["Pd", "3c", 0, 0.5, 0.5]]}}, "values": {"volume_Å3_per_atom": 16.92, "density_g_per_cm3": 10.01, "formation_energy_eV_per_atom": -0.882, "cohesive_energy_eV_per_atom": 5.3, "band_gap_eV": 0.0, "magnetic_order": "none"}, "measured": ["Measured at an unlisted temperature: a = 4.068 Å (Loebich and Raub, Journal of the Less-Common Metals 30, 47, 1973; COD 1522384). The relaxed volume is 0.6% larger."], "notes_on_the_results": {"notes": ["Relaxed YPd₃: space group Pm-3m, 4 atoms in the primitive cell, 16.92 Å³ per atom, 10.01 g/cm³", "Neighbours: Y has 12 Pd at 2.88 Å [cuboctahedron]. Pd has 4 Y at 2.88 Å and 8 Pd at 2.88 Å [cuboctahedron].", "Formation energy: −0.882 eV per atom, from hcp Y (space group P6_3/mmc, ferromagnetic in r²SCAN+rVV10, unlike the real metal; the moments lower it by about 40 meV per atom) and fcc Pd (space group Fm-3m, ferromagnetic in r²SCAN+rVV10, unlike the real metal; the moments lower it by about 10 meV per atom).", "Magnetism: no moments. No lower state came from starting with parallel spins.", "Band gap (r²SCAN+rVV10): none, so it is a metal. The density of states at the Fermi level, averaged over about 0.1 eV, is 0.33 per eV per atom."]}, "run_times": {"this_calculation": ["r²SCAN+rVV10 single point, 4 runs (4 atoms): from 4 s (128 k-points, spin-polarised) to 5 s (500 k-points, spin-polarised, light settings) on 4 vCPUs (AMD EPYC), summing to 17 s.", "r²SCAN+rVV10 relaxation (4 atoms, 9×9×9 k-mesh, 5 steps): 6 s on 4 vCPUs (AMD EPYC).", "r²SCAN+rVV10 relaxation (4 atoms, 3,456 k-points, 4 steps): 8 s on 16 vCPUs (Intel Xeon).", "r²SCAN+rVV10 single point with band energies (4 atoms, 686 k-points, bands at 140 k-points): 7 s on 4 vCPUs (AMD EPYC).", "Together these used 4.1 vCPU-minutes."]}}